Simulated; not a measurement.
{"formula": "Li2P2S6", "space_group": "C2/m", "property": "Seebeck coefficient against doping and temperature", "of": {"carriers": "holes"}, "method": {"name": "Boltzmann equation at a constant relaxation time, on r²SCAN's bands with spin–orbit coupling", "program": "The DFT code and BoltzTraP2 26.3.1", "known_error": "In our only tests with gaps over 1 eV in r²SCAN, on three oxides and TiCoSb, whose gaps reach 2.2 eV, it fell short of all 14 measured coefficients, typically by a third."}, "notes": ["BoltzTraP2 interpolated the bands from 326 k-points that symmetry leaves distinct, and misses further points near the edges by about 1 meV.", "Each mass is that of one parabolic band with as many holes and the same conductivity or Seebeck coefficient.", "The values without an axis are for grains of all orientations side by side. In so low a symmetry the axes are the conductivity's principal ones, which are found anew at each doping and temperature.", "While one sign of carrier conducts, the coefficient depends on how the relaxation time changes with energy, and not on its length. The second set of values has scattering in proportion to the density of states, which in doped crystals missed measurements by more, nearly always falling short, and sometimes had the wrong sign.", "Doping only moves the Fermi level in the static crystal's bands, which is crude at 10²¹ per cm³. Phonon drag and polarons are left out, and whether the crystal can be so doped or so heated isn't calculated.", "The remaining notes are on the crystal's structure and ground state.", "The gap in r²SCAN is typically 20 to 30% too narrow, by our tests."], "caution": "Some of these results are doubtful; see the notes after them.", "values": {"net_doping_per_cm3": [1e+18, 1e+19, 1e+20, 1e+21], "seebeck_coefficient_microvolt_per_K": {"300 K": [558, 363, 194, 88], "600 K": [700, 503, 312, 146], "900 K": [762, 564, 367, 182]}, "seebeck_coefficient_with_scattering_by_density_of_states_microvolt_per_K": {"300 K": [470, 275, 96, 40], "600 K": [586, 389, 199, 69], "900 K": [662, 464, 270, 106]}, "seebeck_coefficient_by_axis_microvolt_per_K": {"best conducting": {"300 K": [562, 368, 202, 92], "600 K": [706, 508, 316, 144], "900 K": [759, 561, 364, 174]}, "second": {"300 K": [528, 332, 152, 100], "600 K": [729, 531, 337, 165], "900 K": [784, 586, 389, 200]}, "third": {"300 K": [591, 396, 224, 45], "600 K": [647, 450, 260, 120], "900 K": [734, 536, 342, 180]}}, "conductivity_over_relaxation_time_1e18_per_ohm_m_s": {"300 K": [0.023, 0.23, 2.2, 18], "600 K": [0.019, 0.19, 1.9, 16], "900 K": [0.016, 0.16, 1.6, 14]}, "conductivity_over_relaxation_time_by_axis_1e18_per_ohm_m_s": {"best conducting": {"300 K": [0.041, 0.41, 3.9, 36], "600 K": [0.035, 0.35, 3.4, 31], "900 K": [0.029, 0.29, 2.9, 26]}, "second": {"300 K": [0.018, 0.18, 1.6, 12], "600 K": [0.012, 0.12, 1.2, 12], "900 K": [0.011, 0.11, 1.1, 11]}, "third": {"300 K": [0.012, 0.12, 1.2, 6.3], "600 K": [0.01, 0.1, 0.93, 5.7], "900 K": [0.0068, 0.068, 0.66, 5.1]}}, "fermi_level_below_the_valence_band_top_eV": {"300 K": [-0.1, -0.04, 0.04, 0.15], "600 K": [-0.27, -0.15, -0.03, 0.13], "900 K": [-0.48, -0.3, -0.12, 0.09]}, "conductivity_mass_in_electron_masses": {"300 K": [1.2, 1.2, 1.3, 1.6], "600 K": [1.5, 1.5, 1.5, 1.7], "900 K": [1.8, 1.8, 1.8, 2.0]}, "seebeck_mass_in_electron_masses": {"300 K": [1.7, 1.7, 2.0, 3.1], "600 K": [2.5, 2.5, 2.6, 2.9], "900 K": [2.7, 2.7, 2.7, 2.7]}, "highest_power_factor_over_relaxation_time_1e10_W_per_m_K2_s": {"300 K": 15, "600 K": 35, "900 K": 46}, "doping_at_that_power_factor_per_cm3": {"300 K": 7e+20, "600 K": 1e+21, "900 K": 1e+21}, "seebeck_coefficient_at_that_power_factor_microvolt_per_K": {"300 K": 107, "600 K": 148, "900 K": 182}, "gap_of_these_bands_eV": 2.12}, "structure": {"cell": {"a": 11.231, "b": 7.065, "c": 6.61, "beta": 125.88}, "sites": [["Li", "4g", 0, 0.2423, 0], ["P", "4i", 0.1519, 0, 0.5769], ["S", "4h", 0, 0.2205, 0.5], ["S", "4i", 0.1943, 0, 0.3226], ["S", "4i", 0.3199, 0, 0.9344]], "relaxed_in": "r²SCAN", "starting_structure": "a measured one from the Crystallography Open Database"}, "ground_state": {"method": "r²SCAN", "program": "dft", "energy_above_hull_meV_per_atom": 16, "magnetic_order": "none"}, "notes_on_the_results": {"notes": ["The bands have a gap of 2.12 eV, against a gap of 2.12 eV without spin–orbit coupling.", "Within 0.3 eV of their top, the valence bands have maxima at Γ (one valley), at a point near k = (0, 0.58, 0) (2 valleys, 0.09 eV lower), at a point near k = (0.4, 0.01, −0.28) (2 valleys, 0.24 eV lower) and at a point near k = (0.01, 0.29, −0.03) (2 valleys, 0.24 eV lower). Here k is in the reciprocal axes of the conventional cell. Valleys with a barrier of under 15 meV between them count as one.", "The highest power factor is sought among the dopings of 10¹⁷ to 10²¹ per cm³ that give the coefficient the carriers' own sign, and leave the Fermi level within 0.5 eV of the gap. At 900 K it is still rising at one of those limits."]}, "run_times": {"this_property": ["r²SCAN+SOC single point with band energies, 3 runs (10 atoms, 48 k-points): from 7 s (bands at 22 k-points) to 29 s (bands at 287 k-points) on 16 vCPUs (AMD EPYC), summing to 46 s.", "BoltzTraP2, band interpolation and Boltzmann transport (10 atoms, 8 bands, 326 irreducible k-points): 5 s on 4 vCPUs (Intel Xeon).", "BoltzTraP2, band interpolation and search for valleys (10 atoms, 8 bands, 326 irreducible k-points): 3 s on 4 vCPUs (Intel Xeon).", "Together these used 13 vCPU-minutes."]}}